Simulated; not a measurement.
{"formula": "Na3Sr2US6", "space_group": "C2/m", "property": "magnetic ordering temperature, exchange couplings and magnons", "method": {"name": "r²SCAN+rVV10 fit to collinear orders' energies, with a classical Monte Carlo", "program": "The DFT code and UppASD 6.0.2", "known_error": "Our tests had too few crystals with such spins to give its error."}, "notes": ["The couplings are from the energies of collinear orders, with the relaxed crystal held. 10 runs were made, in cells of up to 24 atoms. The k-meshes have 18 to 24 points.", "The Curie–Weiss temperature is much rougher than an ordering temperature, and can have the wrong sign where couplings compete.", "With the same couplings, quantum spins S would have mean-field and Curie–Weiss temperatures (S + 1)/S times as large as these classical ones.", "The remaining notes are on the crystal's structure and ground state.", "A partly filled 5f shell has several states in r²SCAN, and a calculation can end in one that is up to 0.1 eV per atom above the lowest, with another gap and another ranking of the magnetic orders.", "The ground state's moments on uranium are the spins alone, without the orbital moments that spin–orbit coupling brings. The real moments on uranium, and their order, may be quite different, or they may vanish.", "r²SCAN puts the filled 5f levels of uranium too high and the empty ones too low, so the real gap may be much wider than r²SCAN's.", "With spin–orbit coupling a gap in r²SCAN+rVV10 is usually too narrow, so it needn't be nearer the real one than the gap without.", "r²SCAN+rVV10 can choose the wrong magnetic order, or give one to a crystal that really has none."], "caution": "Some of these results are doubtful; see the notes after them.", "values": {"neel_temperature_K": null}, "structure": {"cell": {"a": 7.184, "b": 12.439, "c": 6.955, "beta": 110.47}, "sites": [["Na", "2a", 0, 0, 0], ["Na", "4g", 0, 0.3334, 0], ["Sr", "4h", 0, 0.167, 0.5], ["U", "2d", 0, 0.5, 0.5], ["S", "4i", 0.2775, 0, 0.7299], ["S", "8j", 0.2305, 0.3491, 0.7379]], "relaxed_in": "r²SCAN+rVV10", "starting_structure": "a calculated one from the Alexandria database"}, "ground_state": {"method": "r²SCAN+rVV10", "program": "dft", "energy_above_hull_meV_per_atom": 0, "magnetic_order": "antiferromagnetic"}, "notes_on_the_results": {"notes": ["Because of the f moments of U, none of the figures below is given as a value.", "They are fitted to E = −Σ J e·e over pairs of unit vectors, so a positive J favours parallel spins. There are 5 couplings, out to 9.1 Å, which take in those of longer bonds. They have as many terms as there are energies, so nothing tests the fit. The spins are U 1.0 μB, by the orders' net moments. Spin–orbit coupling is left out, and the functional describes the f moments of U badly, so what follows may be far from the truth.", "The chief couplings in meV, each with the first atom's number of such neighbours and how their spins lie: U–U −0.01 (2 at 6.96 Å, opposed), +0.02 (2 at 7.18 Å, parallel), 0.00 (4 at 7.18 Å, parallel), −0.20 (2 at 8.06 Å, opposed), −0.08 (4 at 9.08 Å, opposed).", "All of one atom's couplings add up to: U +0.80 meV. In such a sum each counts as positive where it favours this order. In the model, parallel spins lie 0.75 meV per spin above this order, with the structure held.", "In the model this order is stable against every small turn, so no spiral, canting or other order lies lower.", "In a classical Monte Carlo (UppASD) it orders at 2.2 K, against 3.1 K in mean field. The order's stiffness depends on distant couplings, which stand in for all longer ones, so the Monte Carlo's figure is rough. The Curie–Weiss temperature is −2.7 K for these classical spins.", "Magnons, by UppASD's linear spin-wave theory without anisotropy: their band is 1.7 meV wide, and long waves travel at 1.6 km/s in the fastest direction and 0.54 in the slowest. But the long waves depend too much on distant couplings for that to be given as a value."]}, "run_times": {"this_property": ["r²SCAN+rVV10 single point, 10 runs (24 atoms, spin-polarised): from 21 s to 49 s (both of those: 24 k-points) on 16 vCPUs (Intel Xeon), summing to 4.4 min.", "UppASD, classical Heisenberg Monte Carlo temperature scan with the model's ground state and spin waves (2 spins and 14 couplings per cell, supercells of some thousands of spins): 19 s on 16 vCPUs (AMD EPYC).", "Together these used 76 vCPU-minutes."]}}